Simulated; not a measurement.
{"formula": "NiMnSbO6", "space_group": "P-31c", "property": "relaxed structure and formation energy", "method": {"name": "r²SCAN+U (U = 2.4 eV on Ni and 1.7 eV on Mn)", "program": "dft", "known_error": "On oxides and halides with a U in our tests, it missed measured formation enthalpies by 0.03 eV per atom and volumes by 1% on average. Its competing phases and elements may have used one too. Put on one zero, their energies agreed within 0.13 meV per atom in nine of ten, but about one magnetic run in fifty ended in another state."}, "notes": ["A learned potential took the relaxation's first steps, and DFT finished it. No distortion of lower symmetry was looked for, except any that an order of spins or orbitals brings, so the crystal may be unstable against one.", "The values with spin–orbit coupling rest on a further run, with no atom moved and the spins started along c. All the others leave it out.", "The hull is built from a list of measured and predicted phases of these elements, in the same method. Most of those were relaxed by a learned potential and then loosely by DFT, which in a few left the potential's cell as it was.", "The energies of the metals with a U, and of O₂, F₂ and Cl₂, each have a shift that is fitted to measured formation enthalpies.", "The states at the Fermi level are averaged over about 0.1 eV.", "The formation energy is relative to Ni's fitted energy, Mn's fitted energy, rhombohedral Sb and O₂'s fitted energy.", "Our list of phases has no other structure of this formula, so none was compared.", "r²SCAN+U can choose the wrong magnetic order, or give one to a crystal that really has none."], "caution": "Some of these results are doubtful; see the notes after them.", "values": {"formation_energy_eV_per_atom": -1.421, "energy_above_hull_meV_per_atom": 154, "band_gap_eV": 0.0, "states_at_fermi_level_per_eV_per_atom": 0.41, "unenhanced_sommerfeld_coefficient_mJ_per_K2_per_mol_of_atoms": 0.97, "density_g_per_cm3": 5.86, "volume_Å3_per_atom": 10.43, "magnetic_order": "ferrimagnetic", "kind_of_order_is_decided_in_this_method": true, "net_moment_μB_per_formula_unit": 0.0, "formation_energy_with_spin_orbit_eV_per_atom": -1.417, "band_gap_with_spin_orbit_eV": 0.0, "states_at_fermi_level_with_spin_orbit_per_eV_per_atom": 0.41, "dimensions_of_bonding": 3, "is_polar": false, "nearest_neighbours_Å": {"Mn–O": 1.89, "Sb–O": 1.98, "Ni–O": 2.08}, "neighbours": {"Ni": "6 O at 2.08 Å [NiO₆ octahedron, angles 86 to 94°]", "Mn": "6 O at 1.89 Å [MnO₆ octahedron, angles 85 to 93°]", "Sb": "6 O at 1.98 Å [SbO₆ octahedron, angles 81 to 95°]", "O": "1 Mn at 1.89 Å, 1 Sb at 1.98 Å and 1 Ni at 2.08 Å"}, "shortest_distances_of_other_pairs_Å": {"Mn–Sb": 2.9, "Ni–Mn": 3.61, "Ni–Sb": 3.61}, "lowest_mixture_of_other_formulas": [{"formula": "NiSb2O6", "space_group": "P4_2/mnm", "share_of_atoms": 0.5, "formation_energy_eV_per_atom": -1.619, "structure_is_from": "the Materials Project"}, {"formula": "NiMnO3", "space_group": "R-3", "share_of_atoms": 0.278, "formation_energy_eV_per_atom": -1.655, "structure_is_from": "the Materials Project"}, {"formula": "MnO2", "space_group": "P4_2/mnm", "share_of_atoms": 0.167, "formation_energy_eV_per_atom": -1.836, "structure_is_from": "the Materials Project"}, {"formula": "O2", "share_of_atoms": 0.056}], "energy_above_that_mixture_meV_per_atom": 154}, "structure": {"cell": {"a": 5.031, "c": 8.563}, "sites": [["Ni", "2b", 0, 0, 0], ["Mn", "2c", "1/3", "2/3", 0.25], ["Sb", "2d", "2/3", "1/3", 0.25], ["O", "12i", 0.0134, 0.3553, 0.1296]], "relaxed_in": "r²SCAN+U (U = 2.4 eV on Ni and 1.7 eV on Mn)", "before_relaxation": {"source": "a calculated one from the Alexandria database", "space_group": "P-31c", "cell": {"a": 5.12, "c": 8.678}, "sites": [["Ni", "2b", 0, 0, 0], ["Mn", "2c", "1/3", "2/3", 0.25], ["Sb", "2d", "2/3", "1/3", 0.25], ["O", "12i", 0.0129, 0.353, 0.1302]]}}, "notes_on_the_results": {"notes": ["Through its 6 O, Ni shares corners with 6 Mn and 6 Sb. Through its 6 O, Mn shares edges with 3 Sb, and corners with 6 Ni. Through its 6 O, Sb shares edges with 3 Mn, and corners with 6 Ni.", "The Mn ions lie on a symmetry axis and, by a rough count from the net moment, may have their d level partly filled, and no run started from a Jahn–Teller distortion that alternates from ion to ion. So r²SCAN+U could have missed a gap that needs such a distortion, or an order of the orbitals or charges.", "Occupations of the d shells' natural orbitals, out of 1 for each spin, with U = 1.7 eV on Mn and 2.4 eV on Ni: Ni, majority 1.00 × 3, 0.99 × 2 and minority 0.98 × 2, 0.95, 0.14 × 2; Mn, majority 0.98 × 2, 0.97, 0.49 × 2 and minority 0.33 × 2, 0.13 × 2, 0.12.", "The electrons with a U may settle in several states, and this is the lowest that a search found in this cell.", "The crystal comes out as a metal with its U, which suits insulators: a U favours moments, and an order of charges or orbitals that would open a gap can be missed."]}, "run_times": {"relaxation_and_ground_state": ["The learned potential PET-OMat, first guess at the structure, which DFT may not use (18 atoms): 8 s on 4 vCPUs (AMD EPYC).", "r²SCAN+U single point, 14 runs (18 atoms): from 11 s (48 k-points, spin-polarised, light settings) to 58 s (48 k-points, spin-polarised) on 4 vCPUs (AMD EPYC), summing to 5.3 min.", "r²SCAN+U single point, 18 runs (spin-polarised): from 9 s (18 atoms, 196 k-points, light settings) to 2.2 min (36 atoms, 300 k-points) on 16 vCPUs (AMD EPYC), summing to 8.5 min.", "r²SCAN+U search for the lowest filling of the orbitals, 2 runs (18 atoms, 18 k-points, spin-polarised, light settings): 11 to 45 s each on 4 vCPUs (AMD EPYC).", "r²SCAN+U relaxation, 3 runs (spin-polarised): from 30 s (18 atoms, 320 k-points, 6 steps) to 81 s (36 atoms, 108 k-points, 9 steps) on 16 vCPUs (AMD EPYC), summing to 2.5 min.", "r²SCAN+U single point with band energies, 2 runs (18 atoms, 600 k-points, spin-polarised): 25 s (bands at 16 k-points) and 33 s (bands at 151 k-points) on 16 vCPUs (AMD EPYC).", "r²SCAN+U single point with density of states (18 atoms, 144 k-points, 1,152-point k-mesh for the density of states, spin-polarised): 21 s on 16 vCPUs (AMD EPYC).", "r²SCAN+U+SOC single point with density of states (18 atoms, 144 k-points, 1,152-point k-mesh for the density of states): 3.4 min on 16 vCPUs (AMD EPYC).", "Together these used 4.6 vCPU-hours."]}}